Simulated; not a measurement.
{"fragment": "CH3CN", "formula": "C2H3N", "face": "NiAl(110)", "about": "Part of a network of reactions for the thermal atomic layer deposition of NiAl on itself. The slab was cut from the crystal at rev-vdW-DF2's lattice (a = 2.881 Å), and is 6.2 Å thick, with its lowest 50% of atoms held and Al and Ni outermost. In rev-vdW-DF2 it had the lowest surface energy of 8 endings of 5 low-index faces that aren't polar, each in its smallest cell, at chemical potentials midway between those of the film's equilibria with its two neighbouring solids. In rev-vdW-DF2's tests of this slab with Cl, CO and an adatom, a finer k-mesh than the energies' moved an energy of adsorption by up to 0.02 eV (1.2%), a wider cell (where the site was the same) by 0.01 eV (1.1%), and more held layers by 0.04 eV (2.9%), where the percentages are of those energies' mean size.", "method": "Plane-wave PAW DFT. rev-vdW-DF2 made the structures and vibrations, from starts that learned potentials proposed, and r²SCAN+rVV10, optB88-vdW and RPBE are single points on those structures. optB88-vdW is close kin to rev-vdW-DF2, so their agreement shows little, and RPBE has no dispersion, so it binds large fragments too weakly. A star marks what is adsorbed. Each fragment is alone in its cell on a clean face, where a film that grows is crowded and rough. Energies are electronic, with no zero-point energy unless they say so. The slab is Al32Ni32, with its lowest 32 atoms held, in a cell of 0.94 nm² by 25 Å, with a dipole correction. Its k-mesh is 2×2 shifted for structures and 3×3 for energies, which are extrapolated from a Gaussian smearing of 0.2 eV. Each energy had a search for lower electronic states. rev-vdW-DF2's also tested for a magnet, and the other methods have spin only where it found one. Free molecules and solids were relaxed in rev-vdW-DF2 too, in cells and meshes of their own, and each method has one cutoff for them and the slab. Atoms count as bonded within 1.22 times the sum of their covalent radii plus 0.1 Å, and hollows of different stacking aren't told apart. Wavenumbers are with the slab held still, so by the reduced mass the stretch of a bond to one of its atoms is too low, by up to about half where that atom is much the lighter.", "search": "The learned potential PET-MAD relaxed 112 starts, which were made by docking it at random sites. It then tried 64 changes to the lowest. Another learned potential relaxed 144 more starts. DFT relaxed 2 of the proposed structures.", "known_errors": ["Against 9 binding energies of H, O and small molecules on Ru, Rh and Ir, derived from measurements, the mean absolute error was 0.33 eV (29% of the mean size) in rev-vdW-DF2, 0.49 (43%) in r²SCAN+rVV10, 0.33 (29%) in optB88-vdW and 0.29 (25%) in RPBE. In rev-vdW-DF2, all of them were too strong. RPBE's error is mostly that of NH₃ and two alkanes, which it binds too weakly or not at all. In rev-vdW-DF2, 7 differences between them of over 0.2 eV (0.61 on average) were 25% off, and 100% had the right sign. So rev-vdW-DF2 missed our pass mark (0.2 eV and 25%, with differences under 50% off and 85% right in sign). Trends between faces are barely tested. No measured case had a halogen, a precursor or a large ligand, or was on Mo or a compound.", "A random 75 early fragments were searched again, about three times as hard and from another seed. In rev-vdW-DF2 that found a state over 0.1 eV lower (3% of a mean formation energy) in 6 of them, by at most 0.8 eV. The larger ones among them had had about 50 to 65 starts on PET-MAD, where later ones have 112."], "adsorption_energy_eV": {"reaction": "CH3CN(g) → CH3CN*", "rev-vdW-DF2": -1.11, "r²SCAN+rVV10": -1.38, "optB88-vdW": -1.07, "RPBE": -0.13, "range": "1.25 eV, 136% of their mean size (0.31 eV without RPBE)", "signs": "agree"}, "formation_energy_eV": {"reaction": "2 CH4(g) + NH3(g) → CH3CN* + 4 H2(g)", "rev-vdW-DF2": 2.29, "r²SCAN+rVV10": 2.45, "optB88-vdW": 2.23, "RPBE": 3.36, "range": "1.13 eV, 44% of their mean size (0.22 eV without RPBE)", "signs": "agree"}, "desorption": {"about": "Whole, by detailed balance with an ideal gas, assuming that every collision sticks with no barrier, on 15 sites a nm². It may react sooner. The adsorbate's atoms vibrate harmonically on a rigid slab, with imaginary modes and those under 50 cm⁻¹ raised to that, which understates the entropy of what is loosely bound.", "°C": [200, 300, 400], "rev-vdW-DF2_zero_point_change_on_adsorbing_eV": 0.02, "free_energy_of_adsorption_at_10_Pa_eV": {"rev-vdW-DF2": [0.13, 0.38, 0.63], "r²SCAN+rVV10": [-0.14, 0.11, 0.36], "optB88-vdW": [0.17, 0.42, 0.67]}, "log10_rate_constant_per_s": {"rev-vdW-DF2": [5.4, 7.4, 8.7], "r²SCAN+rVV10": [2.6, 5.0, 6.7], "optB88-vdW": [5.9, 7.8, 9.1], "range": [3.3, 2.8, 2.4]}, "unbound_at_this_structure_or_too_weakly_bound_for_a_rate_in": ["RPBE"]}, "in_rev-vdW-DF2": {"bonded": "C to 1 Al and 2 Ni; N to 1 Al and 2 Ni", "bonds_to_the_slab_Å": {"C5–Al(s)": [2.1], "C5–Ni(s)": [2.17, 2.18], "N6–Al(s)": [1.83], "N6–Ni(s)": [2.01, 2.01]}, "own_bonds_Å": {"C1–H2": 1.1, "C1–H3": 1.1, "C1–H4": 1.1, "C1–C5": 1.51, "C5–N6": 1.32}, "bader_charge_e": -1.48, "bader_charges_e": {"C1": 0.03, "H2": 0.03, "H3": 0.03, "H4": 0.01, "C5": -0.08, "N6": -1.5}, "work_function_eV": {"clean": 4.89, "with_it": 4.44}, "d_band_centre_of_the_bonded_atoms_when_clean_eV": -1.53, "largest_move_of_a_slab_atom_Å": 0.19, "wavenumbers_cm-1": "70 118 154 278 312 327 354 542 943 950 1039 1321 1371 1416 1421 2925 2993 3023", "poses_and_their_eV_above_it_on_the_structures_mesh": [["C to 1 Al and 2 Ni; N to 1 Al and 2 Ni", 0.0], ["N to 1 Al", 0.58]], "structure_Å": "C1 0.00 0.00 2.86; H2 0.85 0.51 3.34; H3 -0.14 -0.98 3.34; H4 -0.91 0.60 3.00; C5 0.31 -0.20 1.39; N6 1.35 -0.93 1.02; Al(s) -0.96 0.71 -0.01; Ni(s) -0.13 -1.76 -0.06; Ni(s) 1.65 0.75 -0.05; Al(s) 2.61 -1.81 0.02"}, "run_times": ["a search for a fragment's poses with the learned potential PET-MAD (70 atoms): 599 s on 16 vCPUs (Intel Xeon).", "relaxations with a learned potential, and not DFT (70 atoms): 27 s on one shared H100.", "rev-vdW-DF2 relaxation of a slab, 3 runs (64 to 70 atoms): 23 to 234 s each on 16 vCPUs (AMD EPYC, Intel Xeon).", "rev-vdW-DF2 single point on a slab, with a search for lower electronic states, 3 runs (64 to 70 atoms): 12 to 190 s each on 16 vCPUs (AMD EPYC).", "r²SCAN+rVV10 single point on a slab, with a search for lower electronic states, 2 runs (64 to 70 atoms): 68 to 172 s each on 16 vCPUs (AMD EPYC, Intel Xeon).", "optB88-vdW single point on a slab, with a search for lower electronic states, 2 runs (64 to 70 atoms): 25 to 50 s each on 16 vCPUs (AMD EPYC, Intel Xeon).", "RPBE single point on a slab, with a search for lower electronic states, 2 runs (64 to 70 atoms): 17 to 37 s each on 16 vCPUs (AMD EPYC).", "rev-vdW-DF2 force constants of an adsorbate by finite differences in the DFT code (70 atoms): 327 s on 16 vCPUs (AMD EPYC)."]}